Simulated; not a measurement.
{"formula": "Sc6CoRh5", "space_group": "Cmmm", "property": "magnetic ground state among collinear orders", "method": {"name": "r²SCAN", "program": "dft", "known_error": "On metals of V to Ni other than oxides and halides in our tests, it told rightly whether a magnet has a net moment or is an antiferromagnet in 82 of 96, made strong magnets' net moments 14% too large on average, and gave moments to 13 of 22 that have no magnetic order. Its competing phases and elements may have used any of our builds. Put on one zero, their energies agreed within 0.13 meV per atom in nine of ten, but about one magnetic run in fifty ended in another state."}, "notes": ["The moments are spins alone, and a site's is that within a sphere whose radius is about 0.4 of its atom's shortest bond.", "A label such as Sc1 counts that element's sites, in the structure's order.", "The polarisation is averaged over about 0.1 eV.", "Moments that are too large can reverse the polarisation's sign, as they do in iron.", "r²SCAN puts the magnetic metals Cr, Fe and Co too low in energy beside many of their compounds, so one that has been made can seem unstable, most of all where that element is among its competing phases.", "In our tests r²SCAN made most magnetic metals' net moments too large, a few by over half. A weak moment can be several times too large, and even a large one may not be real."], "caution": "Some of these results are doubtful; see the notes after them.", "values": {"magnetic_order": "ferromagnetic", "kind_of_order_is_decided_in_this_method": true, "net_moment_μB_per_formula_unit": 0.49, "magnetisation_T": 0.029, "site_moments_μB": {"Sc1": -0.1, "Sc2": -0.07, "Co": 1.32, "Rh1": 0.06, "Rh2": 0.14, "Rh3": -0.05}, "spin_polarisation_at_fermi_level_percent": 37, "list_of_orders": [{"order": "parallel spins", "energy_meV_per_magnetic_atom": 0}, {"order": "spins opposed in all of the Co–Co pairs at 4.52 Å, none at 6.41 Å and half at 7.15 Å", "energy_meV_per_magnetic_atom": 36}, {"order": "spins opposed in none of the Co–Co pairs at 4.52 Å, all at 6.41 Å and none at 7.15 Å", "energy_meV_per_magnetic_atom": 45}, {"order": "spins opposed in half of the Co–Co pairs at 4.52 Å, none at 6.41 Å and 1/4 at 7.15 Å", "energy_meV_per_magnetic_atom": 62}]}, "structure": {"cell": {"a": 4.525, "b": 13.575, "c": 6.41}, "sites": [["Sc", "4k", 0, 0, 0.2465], ["Sc", "8n", 0, 0.3347, 0.248], ["Co", "2b", 0.5, 0, 0], ["Rh", "2c", 0.5, 0, 0.5], ["Rh", "4i", 0, 0.1663, 0], ["Rh", "4j", 0, 0.1672, 0.5]], "relaxed_in": "r²SCAN", "starting_structure": "a calculated one from the Alexandria database"}, "ground_state": {"method": "r²SCAN", "program": "dft", "energy_above_hull_meV_per_atom": 3}, "notes_on_the_results": {"notes": ["By their coarse meshes of k-points, the list's energies can be several meV off.", "This is the lowest state found from eight collinear starts. The list's distances and energies, per Co, are from rougher runs with fewer k-points, on the structure relaxed from parallel spins. With the two compared states relaxed and with the full k-points, the best other state lies 24 meV per Co higher. The list leaves out further states, from +77 up."]}}